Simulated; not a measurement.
{"title": "Selective deposition: a molecule's loss from a full layer of OctSH [1-octanethiol] on bare TiN(100), by heat", "notation": "A star marks what is bound to the surface. Where an atom or a bond is called the face's, it may be the layer's.", "scope": "Only a few sorts of loss were searched, and “the by-product” is whatever leaves the layer. The molecule's going back as it came isn't among them. What a scission leaves on the metal wasn't followed further. No other isomer of what leaves was searched.", "series": [{"series": "Selective deposition: a molecule's loss from a layer of OctSH [1-octanethiol] on each surface, by heat", "what_changes": "the surface"}, {"series": "Selective deposition: a molecule's loss from a layer of each inhibitor on bare TiN(100), by heat", "what_changes": "the inhibitor"}], "method": {"slab": "The slab was cut from the bulk crystal, with 4 atomic layers. The lowest 2 are held at the bulk's places. Its pattern was then repeated in a wider cell. It carries a layer of C₈H₁₇S from OctSH, held by S–Ti bonds (OctSH → C₈H₁₇S* + ½ H₂), with 10 in the cell, or 5.6 per nm². Learned potentials proposed that packing, and it's full by our own criterion. For each sort of loss up to three molecules were tried, from the half that the potential finds better held (or the nearest pairs, for a disulfide), and the easiest is given. A weaker one may go sooner, and the last ones later. For this record DFT relaxed all but the 80 held atoms of the slab's 420 (Ti₈₀C₈₀H₁₇₀N₈₀S₁₀), in a periodic cell of 13.36 by 13.36 Å at 90° (1.78 nm²) that is 35 Å high.", "dft": "Plane-wave PAW DFT, with a cutoff of 510 eV (around which the plane waves fade out), a 2×2 mesh of k-points shifted from Γ by 0.5 and 0.5 of a step, Gaussian smearing of 0.2 eV and a dipole correction. Each gas is one molecule in a box, at the same cutoff. Structures were converged on r²SCAN+rVV10's own forces, to 0.03 eV/Å unless a doubt says otherwise, by our optimiser, in which a learned potential only chooses the next point. Each energy is then a single point with a search for lower electronic states, magnetic ones included. The values in optB88-vdW, rev-vdW-DF2 and RPBE are such single points on r²SCAN+rVV10's structures, and not those methods' own minima or saddles. RPBE has no dispersion term, so can put a state that dispersion binds, as it does a large adsorbed molecule, far too high.", "search_for_reactions": "The sorts of reaction were chosen by rule, from the molecule's groups and the face's sites. Each was searched with the potential PET-MAD (PET-MAD-S 1.6, learned from r²SCAN without spin), with D3(BJ) added, from many conformers at a few sites of each kind, by climbing from half-made bonds and by driving them. DFT followed the likeliest paths of the likeliest sorts, going by their tops and by how firmly their products are held. A product is its own path's, and a lower one may lie at another site. A saddle has a negative curvature in DFT, and was followed down on both sides. No barrier was searched for between the layer and a path's own start. A lower path, or another reaction altogether, may exist.", "warnings": "The optimiser's points go through the program's interface for dynamics, which can warn of a trajectory's energy whenever the search jumps to an unrelated structure. A real change of electronic state at a given structure shows against its single point, and is then listed as a doubt.", "states": "All of these are r²SCAN+rVV10's, unless a key names another method. An atom's number is its place in the cell, and a bonded neighbour is any atom within about 1.3 times the sum of the covalent radii, which at a saddle can be a mere contact. Energies count from the surface before the step, with any arriving gas far away. An imaginary wavenumber is from DFT's curvature along a direction that the optimiser's model gave, so its size is a lower limit. Atoms' moments are Hirshfeld's. The dipole is the whole cell's, and is positive where its positive end is on top. Lists of vibrations hold the other atoms still, and so can give a smaller imaginary one. Positions are those of the molecule and the atoms that hold it, with the vacuum along +z."}, "known_errors": ["This method's transition states missed our check against measurements: r²SCAN+rVV10 put 18 of 19, mostly of small molecules on silicon and metals, lower against the gas than experiments do, and was off by 0.38 eV on average (76% of their mean size, or 3.7 decades in a rate at 250 °C), and rev-vdW-DF2 by 0.30 eV (59%). A second check judged r²SCAN+rVV10's mean errors by pass marks that we fixed beforehand. Its measurements are mostly of small molecules, and its desorptions mostly of weakly bound ones, near 200 K. The 55 free-energy barriers to desorption from metals were 22% off, mostly too high, which passes, but is no better than guessing one value for all (rev-vdW-DF2 was 30% off, mostly too low, and misses). Without Au and Ag r²SCAN+rVV10's error is 32%, which would miss. The 31 on bare oxides and graphite were 18% off, which passes (rev-vdW-DF2 was 29% off, and misses). The 20 prefactors of desorption were 1.5 decades off, mostly too high, which only just passes, but is no better than guessing one value for all. The 16 free-energy barriers to a first reaction on metals were 26% off, mostly too low, which misses (rev-vdW-DF2 was 26% off, mostly too low, and misses). The 14 free-energy barriers to a layer's decomposition on metals were 51% off, mostly too high, which misses, and is no better than guessing one value for all (rev-vdW-DF2 was 50% off, and misses). The worst was four times too high, in a perfect layer that left its fragments no free site, and 3 more layers gave no value. The 10 chances that a precursor reacts at a collision were 4.2 decades off, too high in 8, which misses, and is no better than guessing one value for all (rev-vdW-DF2 was 4.0 decades off, too high in 8, and misses). About half of those references are our estimates from the dose that saturates a face, whereas the calculation is for its best site. The 12 chances that H₂ or CH₄ reacts at a collision with a metal were 1.6 decades off, too high in 12, which passes (rev-vdW-DF2 was 1.0 decades off, too high in 10, and passes). The 43 full layers' densities were 27% off, which misses. On metals the outcome was right for 42 of 43 molecules that react on heating, and 18 of 27 that leave whole, which misses. Another 5 of its slowest cases hadn't ended. No rate was checked for a precursor of Mo, Ru or Hf, on a native oxide, or for any precursor on a layer.", "Outside the rates, energies are electronic ones, extrapolated to no smearing, with no zero-point, thermal or entropy terms and no spin–orbit coupling. They hold for this slab and coverage, and the slab's size wasn't varied for this case.", "The layer is one small, perfect patch, and its neighbours' rearranging adds noise to every energy. A molecule beside a gap, a step or an earlier loss may go much sooner. One that has made further bonds to the face or to its neighbours, which this layer leaves out, may go much later.", "These are calculated steps on ideal slabs, and no forecast of whether or where a film grows, even where the methods agree. A rule that we built on such steps called 22 of 50 published cases of selective deposition rightly (44%), where always saying “no selectivity” gets 25."], "doubts": ["Some of these results are doubtful; see the notes after them."], "reactions": [{"sort": "S–C scission, with which other bonds in the layer change too", "equation": "2 C₈H₁₇S* → C₁₆H₃₄S* + S*", "reacting_bonds": {"where_the_path's_search_began": "with the C brought to a Ti atom bonded to five N and one S, for the third molecule that was tried", "bonds_to_break": ["S403–C402"], "pairs_that_the_search_drew_together": ["C402–Ti128"]}, "outcome": "One saddle was found on the path.", "doubts": ["Some of these results are doubtful; see the notes after them."], "values": [{"quantity": "energy of the highest saddle, from the surface before it", "eV": {"r²SCAN+rVV10": 1.98, "optB88-vdW": 1.75, "rev-vdW-DF2": 1.84, "RPBE": 1.68}, "agreement": "The slab's 3 methods with dispersion agree on the sign, and span 0.23 eV, or 12% of r²SCAN+rVV10's value. RPBE, without dispersion, has the same sign as r²SCAN+rVV10."}, {"quantity": "reaction energy with all the products on the surface, from the surface before it", "eV": {"r²SCAN+rVV10": 0.89, "optB88-vdW": 0.77, "rev-vdW-DF2": 0.84, "RPBE": 0.35}, "agreement": "The slab's 3 methods with dispersion agree on the sign, and span 0.12 eV, or 13% of r²SCAN+rVV10's value. RPBE, without dispersion, has the same sign as r²SCAN+rVV10."}], "states": [{"state": "the path's start", "is": "a minimum", "energy_eV": 0.44, "lengths_Å": {"S403–C402": 1.82, "C402–Ti128": 3.36}, "other_bonds_since_the_reactants": "Ti128–S403 parted"}, {"state": "the saddle", "is": "a saddle", "energy_eV": 1.98, "lengths_Å": {"S403–C402": 2.49, "C402–Ti128": 3.52}, "imaginary_wavenumber_per_cm": 492, "bonded_neighbours_Å": {"Ti128": "N108 1.98, N147 2.08, N146 2.08, N158 2.11, N159 2.12", "C402": "H420 1.08, H419 1.08, C401 1.49", "S403": "Ti123 2.21"}, "bader_charges_e": {"Ti128": 1.87, "C402": 0.01, "S403": -0.78}, "work_function_eV": 3.71, "dipole_e_Å": -1.13, "other_bonds_since_the_reactants": "Ti128–S403 parted"}, {"state": "the path's end", "is": "a minimum", "energy_eV": 0.89, "lengths_Å": {"S403–C402": 3.45, "C402–Ti128": 4.4}, "bonded_neighbours_Å": {"Ti128": "N108 1.99, N147 2.08, N146 2.10, N158 2.11, N159 2.12", "C402": "H419 1.09, H420 1.09, C401 1.52, S195 1.81", "S403": "Ti123 2.15"}, "bader_charges_e": {"Ti128": 1.87, "C402": -0.08, "S403": -0.87}, "work_function_eV": 3.74, "dipole_e_Å": -1.17, "other_bonds_since_the_reactants": "S195–C402 formed, and N103–Ti123, Ti128–S403 and Ti133–S195 parted"}], "vibrations_at_its_top": {"method": "r²SCAN+rVV10, harmonic, with imaginary wavenumbers written as negative", "moving_atoms": "CH2S2", "zero_point_energy_less_the_reactants_eV": -0.06, "wavenumbers_per_cm": [3292, 3167, 1381, 987, 898, 865, 752, 430, 367, 314, 276, 226, 197, 120, -425]}, "positions_Å": {"the saddle": "N108 -0.01 6.68 10.23; Ti123 -1.31 9.34 12.72; Ti128 -0.01 6.68 12.21; N146 -0.63 4.69 12.29; N147 1.94 5.97 12.27; N158 -2.00 7.35 12.36; N159 0.69 8.67 12.33; C401 -1.08 6.78 16.89; C402 -1.43 6.81 15.43; S403 -1.08 9.22 14.91; H419 -2.42 7.04 15.08; H420 -0.63 6.71 14.72", "the path's end": "N108 -0.01 6.68 10.24; Ti123 -1.29 9.35 12.76; Ti128 -0.02 6.67 12.23; N146 -0.64 4.66 12.33; N147 1.94 5.97 12.27; N158 -2.01 7.35 12.37; N159 0.69 8.67 12.31; S195 -2.14 4.89 14.93; C401 -1.61 6.41 17.21; C402 -2.41 6.39 15.92; S403 -0.95 9.33 14.87; H419 -3.49 6.42 16.10; H420 -2.15 7.24 15.28"}, "notes_on_the_results": {"doubts": ["The path's start lies 0.44 eV above the surface before the step. No path up to it was converged, so a higher saddle may lie there.", "By the path's end, S195–C402 formed, and Ti133–S195 parted too. The energies include that."]}}, {"sort": "loss of an alkene", "equation": "C₈H₁₇S* → C₈H₁₆ + SH*", "reacting_bonds": {"where_the_path's_search_began": "with a hydrogen going to an S atom bonded to one C and two Ti, for the third molecule that was tried", "bonds_to_form": ["H417–S403"], "bonds_to_break": ["S403–C402", "C401–H417"]}, "outcome": "Two saddles were found on the path.", "values": [{"quantity": "energy of the highest saddle, from the surface before it", "eV": {"r²SCAN+rVV10": 3.1, "optB88-vdW": 2.98, "rev-vdW-DF2": 2.91, "RPBE": 2.87}, "agreement": "The slab's 3 methods with dispersion agree on the sign, and span 0.19 eV, or 6% of r²SCAN+rVV10's value. RPBE, without dispersion, has the same sign as r²SCAN+rVV10."}, {"quantity": "reaction energy with all the products on the surface, from the surface before it", "eV": {"r²SCAN+rVV10": 1.4, "optB88-vdW": 1.24, "rev-vdW-DF2": 1.25, "RPBE": 0.4}, "agreement": "The slab's 3 methods with dispersion agree on the sign, and span 0.16 eV, or 11% of r²SCAN+rVV10's value. RPBE, without dispersion, has the same sign as r²SCAN+rVV10."}, {"quantity": "reaction energy with the by-product in the gas, from the surface before it", "eV": {"r²SCAN+rVV10": 2.05, "optB88-vdW": 2.07, "rev-vdW-DF2": 1.68, "RPBE": -1.7}, "agreement": "The slab's 3 methods with dispersion agree on the sign, and span 0.39 eV, or 19% of r²SCAN+rVV10's value. RPBE, without dispersion, has the opposite sign to r²SCAN+rVV10."}, {"quantity": "desorption energy of the by-product, which includes the surface's relaxation afterwards, with no barrier searched for", "eV": {"r²SCAN+rVV10": 0.66, "optB88-vdW": 0.83, "rev-vdW-DF2": 0.43, "RPBE": -2.09}, "agreement": "The slab's 3 methods with dispersion agree on the sign, and span 0.40 eV, or 61% of r²SCAN+rVV10's value. RPBE, without dispersion, has the opposite sign to r²SCAN+rVV10."}], "notes": ["Where two minima follow each other on the path, the saddle between them wasn't located. They can differ in conformation or in bonding."], "states": [{"state": "saddle 1", "is": "a saddle", "energy_eV": 3.1, "lengths_Å": {"H417–S403": 1.52, "S403–C402": 1.82, "C401–H417": 1.76}, "angles_deg": {"C402–S403–H417": 75, "C401–H417–S403": 102}, "imaginary_wavenumber_per_cm": 1919, "bonded_neighbours_Å": {"C401": "H418 1.09, C400 1.49, C402 1.49", "C402": "H419 1.09, H420 1.09, C401 1.49, S403 1.82", "S403": "H417 1.52, C402 1.82, Ti128 2.74, Ti123 2.83", "H417": "S403 1.52"}, "bader_charges_e": {"C401": -0.09, "C402": -0.05, "S403": -0.31, "H417": 0.09}, "moments_muB": {"cell": -0.35, "C401": -0.37, "C402": -0.02, "S403": -0.08, "H417": 0.0}, "work_function_eV": 3.64, "dipole_e_Å": -1.04}, {"state": "the path's end", "is": "a minimum", "energy_eV": 1.4, "lengths_Å": {"H417–S403": 1.35, "S403–C402": 4.15, "C401–H417": 5.85}, "bonded_neighbours_Å": {"C401": "H418 1.09, C402 1.33, C400 1.50", "C402": "H420 1.08, H419 1.09, C401 1.33", "S403": "H417 1.35, Ti123 2.61, Ti128 2.70", "H417": "S403 1.35"}, "bader_charges_e": {"C401": -0.04, "C402": -0.05, "S403": -0.48, "H417": -0.07}, "work_function_eV": 3.78, "dipole_e_Å": -1.17}, {"state": "the surface after the step", "is": "a minimum", "lengths_Å": {"H417–S403": 1.35}, "bonded_neighbours_Å": {"S403": "H417 1.35, Ti123 2.60, Ti128 2.68", "H417": "S403 1.35"}, "bader_charges_e": {"S403": -0.48, "H417": -0.07}, "work_function_eV": 3.81, "dipole_e_Å": -1.2}]}], "rates": {"about": "Rates are by transition-state theory, from each named method's energies on r²SCAN+rVV10's structures, with a value for each temperature. The spread is the range of the methods' logarithms. rev-vdW-DF2 and optB88-vdW are close kin, so their agreement shows little. Gases are ideal, with their translation, rigid rotation, symmetry number and spin. Calculated vibrations are r²SCAN+rVV10's harmonic ones, of the whole molecule and of the surface's light atoms that it engages. A small imaginary one counts as real, and any under 50 cm⁻¹ is raised to that. Estimated vibrations come from a rule of ours, which turns a gas's rigid motions into soft vibrations and is fitted to calculated ones, so their prefactors are only typical ones. On 919 calculated states, most of them outside that fit, it misses the free energy's thermal part by 12% on average (about 13-fold in a rate at 280 °C), and by far more with bulky ligands, so it's shifted to match a like calculated state where there is one. Every site is taken to cover 0.2 nm², to match the calculated one, to ignore its neighbours and to trap each molecule that strikes it while it's empty. Desorption follows from that by detailed balance. “At once” marks a constant over kT/h, about 10¹³ s⁻¹, where this theory fails and no spread is given. A reaction's rate is how fast an unreacted site is converted for good, if that were its only reaction. A product can fall back until its by-product leaves, or until a further step uses it up, which is assumed to take a second. Only the time that a site spends unreacted is counted, so a rate can exceed that step's. A layer's group that leaves as a molecule counts as lost only once it's in the gas. Tunnelling, other conformers and a weakly bound molecule's free gliding are left out, so the spread isn't the whole error. These are single steps on an ideal face, and not rates of growth.", "celsius": [150, 250, 350, 450], "reactions": [{"equation": "2 C₈H₁₇S* → C₁₆H₃₄S* + S*", "note": "By r²SCAN+rVV10 at 250 °C its product mostly falls back, so its rate rests on the assumed further step, and would be higher if that is quicker, as when its parts move apart on the metal or one of them desorbs.", "vibrations": "calculated and estimated", "over_its_transition_state": {"log10_prefactor_per_second_at_250_C": 13.6, "arrhenius_activation_energy_eV_at_250_C": {"r²SCAN+rVV10": 1.97, "rev-vdW-DF2": 1.82, "optB88-vdW": 1.74}, "log10_rate_constant_per_second": {"r²SCAN+rVV10": [-9.8, -5.4, -2.3, -0.1], "rev-vdW-DF2": [-8.1, -4.0, -1.2, 0.9], "optB88-vdW": [-7.1, -3.2, -0.5, 1.5], "spread": [2.7, 2.2, 1.8, 1.6]}}, "log10_reverse_rate_constant_per_second": {"r²SCAN+rVV10": [-0.1, 2.5, 4.2, 5.5], "rev-vdW-DF2": [1.0, 3.4, 5.0, 6.2], "optB88-vdW": [1.2, 3.6, 5.2, 6.3], "spread": [1.3, 1.1, 1.0, 0.8]}, "log10_rate_of_first_reaching_its_product_per_site_per_second": {"r²SCAN+rVV10": [-9.8, -5.4, -2.3, -0.1], "rev-vdW-DF2": [-8.1, -4.0, -1.2, 0.9], "optB88-vdW": [-7.1, -3.2, -0.5, 1.5], "spread": [2.7, 2.2, 1.8, 1.6]}, "log10_rate_per_site_per_second_if_it_were_the_only_reaction": {"r²SCAN+rVV10": [-10.1, -7.9, -6.6, -5.7], "rev-vdW-DF2": [-9.2, -7.4, -6.2, -5.3], "optB88-vdW": [-8.4, -6.7, -5.6, -4.9], "spread": [1.7, 1.2, 1.0, 0.8]}}, {"equation": "C₈H₁₇S* → C₈H₁₆ + SH*", "vibrations": "estimated", "over_its_transition_state": {"log10_prefactor_per_second_at_250_C": 13.6, "log10_rate_constant_per_second": {"r²SCAN+rVV10": [-22.5, -15.6, -10.9, -7.5], "rev-vdW-DF2": [-20.3, -13.8, -9.4, -6.2], "optB88-vdW": [-21.0, -14.4, -9.9, -6.7], "spread": [2.2, 1.8, 1.5, 1.3]}}, "log10_rate_per_site_per_second_if_it_were_the_only_reaction": {"r²SCAN+rVV10": [-22.5, -15.6, -10.9, -7.5], "rev-vdW-DF2": [-20.3, -13.8, -9.4, -6.2], "optB88-vdW": [-21.0, -14.4, -9.9, -6.7], "spread": [2.2, 1.8, 1.5, 1.3]}}]}, "notes_on_the_results": {"doubts": ["In 2 C₈H₁₇S* → C₁₆H₃₄S* + S* nothing was followed to the gas. Its products lie where the path ended, which may be far above their lowest places. So the molecule may decompose nearly as fast as it crosses that top."]}, "run_times": ["r²SCAN+rVV10 relaxation, with the learned potential PET-MAD choosing the steps, 2 runs (396 to 420 atoms): 408 to 548 s each on 32 vCPUs (AMD EPYC, Intel Xeon).", "r²SCAN+rVV10 single point, with a search for lower electronic states, 10 runs (396 to 420 atoms): 855 to 2,417 s each on 32 vCPUs (AMD EPYC, Intel Xeon).", "search for the step's paths with the learned potential PET-MAD and D3(BJ), 2 runs (420 atoms): 11,363 to 16,682 s each on 32 vCPUs (AMD EPYC, Intel Xeon).", "r²SCAN+rVV10 search for saddles and their ends in the DFT code, with the learned potential PET-MAD choosing the steps, 2 runs (420 atoms): 3,016 to 7,853 s each on 32 vCPUs (AMD EPYC, Intel Xeon).", "rev-vdW-DF2 single point, with a search for lower electronic states (420 atoms): 511 s on 32 vCPUs (Intel Xeon).", "optB88-vdW single point, with a search for lower electronic states (420 atoms): 549 s on 32 vCPUs (AMD EPYC).", "RPBE single point, with a search for lower electronic states (420 atoms): 615 s on 32 vCPUs (AMD EPYC).", "rev-vdW-DF2 single points on 2 structures in the DFT code, with a search for lower electronic states (420 atoms): 803 s on 32 vCPUs (AMD EPYC).", "optB88-vdW single points on 2 structures in the DFT code, with a search for lower electronic states (420 atoms): 1,556 s on 32 vCPUs (Intel Xeon).", "RPBE single points on 2 structures in the DFT code, with a search for lower electronic states (420 atoms): 3,152 s on 32 vCPUs (Intel Xeon).", "r²SCAN+rVV10 search for saddles and their ends in the DFT code, with the learned potential PET-MAD choosing the steps (420 atoms): 16,033 s on 60 vCPUs (AMD EPYC).", "r²SCAN+rVV10 single point, with a search for lower electronic states, 6 runs (420 atoms): 508 to 942 s each on 60 vCPUs (AMD EPYC).", "r²SCAN+rVV10 relaxation of a molecule in the DFT code, with the learned potential PET-MAD choosing the steps (24 atoms): 47 s on 8 vCPUs (AMD EPYC).", "r²SCAN+rVV10 single point of a molecule in the DFT code, with a search for lower electronic states (24 atoms): 60 s on 8 vCPUs (AMD EPYC).", "rev-vdW-DF2 single point of a molecule in the DFT code, with a search for lower electronic states (24 atoms): 49 s on 8 vCPUs (AMD EPYC).", "optB88-vdW single point of a molecule in the DFT code, with a search for lower electronic states (24 atoms): 44 s on 8 vCPUs (AMD EPYC).", "RPBE single point of a molecule in the DFT code, with a search for lower electronic states (24 atoms): 32 s on 8 vCPUs (AMD EPYC).", "rev-vdW-DF2 single points on 4 structures in the DFT code, with a search for lower electronic states (420 atoms): 2,719 s on 60 vCPUs (AMD EPYC).", "optB88-vdW single points on 4 structures in the DFT code, with a search for lower electronic states (420 atoms): 1,240 s on 60 vCPUs (AMD EPYC).", "RPBE single points on 4 structures in the DFT code, with a search for lower electronic states (420 atoms): 2,117 s on 60 vCPUs (AMD EPYC).", "r²SCAN+rVV10 force constants by finite differences in the DFT code, 2 runs (420 atoms): 5,037 to 5,701 s each on 32 vCPUs (Intel Xeon)."]}